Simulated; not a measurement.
{"formula": "SrSnO3", "space_group": "R-3c", "property": "Seebeck coefficient against doping and temperature", "of": {"carriers": "holes"}, "method": {"name": "Boltzmann equation at a constant relaxation time, on r²SCAN's bands with spin–orbit coupling", "program": "The DFT code and BoltzTraP2 26.3.1", "known_error": "In our only tests with gaps over 1 eV in r²SCAN, on three oxides and TiCoSb, whose gaps reach 2.2 eV, it fell short of all 14 measured coefficients, typically by a third."}, "notes": ["BoltzTraP2 interpolated the bands from 153 k-points that symmetry leaves distinct, and misses further points near the edges by about 1 meV.", "Each mass is that of one parabolic band with as many holes and the same conductivity or Seebeck coefficient.", "The values without an axis are for grains of all orientations side by side.", "While one sign of carrier conducts, the coefficient depends on how the relaxation time changes with energy, and not on its length. The second set of values has scattering in proportion to the density of states, which in doped crystals missed measurements by more, nearly always falling short, and sometimes had the wrong sign.", "Doping only moves the Fermi level in the static crystal's bands, which is crude at 10²¹ per cm³. Phonon drag and polarons are left out, and whether the crystal can be so doped or so heated isn't calculated.", "The remaining notes are on the crystal's structure and ground state.", "The gap in r²SCAN is typically 20 to 30% too narrow, by our tests."], "caution": "Some of these results are doubtful; see the notes after them.", "structure": {"cell": {"a": 5.75, "c": 13.9}, "sites": [["Sr", "6a", 0, 0, 0.25], ["Sn", "6b", 0, 0, 0], ["O", "18e", 0.4389, 0, 0.25]], "relaxed_in": "r²SCAN", "starting_structure": "a calculated one from the Open Quantum Materials Database"}, "values": {"net_doping_per_cm3": [1e+18, 1e+19, 1e+20, 1e+21], "seebeck_coefficient_microvolt_per_K": {"300 K": [683, 485, 291, 125], "600 K": [778, 580, 383, 194], "900 K": [823, 625, 427, 232]}, "seebeck_coefficient_with_scattering_by_density_of_states_microvolt_per_K": {"300 K": [620, 423, 230, 70], "600 K": [713, 515, 318, 135], "900 K": [766, 568, 370, 179]}, "seebeck_coefficient_by_axis_microvolt_per_K": {"a": {"300 K": [682, 484, 290, 123], "600 K": [775, 577, 379, 190], "900 K": [819, 620, 422, 227]}, "c": {"300 K": [686, 488, 293, 130], "600 K": [784, 586, 389, 200], "900 K": [831, 633, 435, 240]}}, "conductivity_over_relaxation_time_1e18_per_ohm_m_s": {"300 K": [0.016, 0.16, 1.6, 14], "600 K": [0.013, 0.13, 1.3, 13], "900 K": [0.011, 0.11, 1.1, 10]}, "conductivity_over_relaxation_time_by_axis_1e18_per_ohm_m_s": {"a": {"300 K": [0.016, 0.16, 1.6, 15], "600 K": [0.013, 0.13, 1.3, 12], "900 K": [0.011, 0.11, 1.1, 10]}, "c": {"300 K": [0.015, 0.15, 1.5, 14], "600 K": [0.014, 0.14, 1.3, 13], "900 K": [0.012, 0.12, 1.1, 11]}}, "fermi_level_below_the_valence_band_top_eV": {"300 K": [-0.14, -0.08, -0.02, 0.07], "600 K": [-0.34, -0.22, -0.1, 0.03], "900 K": [-0.57, -0.39, -0.21, -0.02]}, "conductivity_mass_in_electron_masses": {"300 K": [1.8, 1.8, 1.8, 1.9], "600 K": [2.1, 2.1, 2.1, 2.2], "900 K": [2.6, 2.6, 2.6, 2.7]}, "seebeck_mass_in_electron_masses": {"300 K": [4.3, 4.4, 4.4, 4.8], "600 K": [4.5, 4.5, 4.5, 4.5], "900 K": [4.3, 4.3, 4.3, 4.2]}, "highest_power_factor_over_relaxation_time_1e10_W_per_m_K2_s": {"300 K": 23, "600 K": 47, "900 K": 56}, "doping_at_that_power_factor_per_cm3": {"300 K": 1e+21, "600 K": 1e+21, "900 K": 1e+21}, "seebeck_coefficient_at_that_power_factor_microvolt_per_K": {"300 K": 125, "600 K": 194, "900 K": 232}, "gap_of_these_bands_eV": 2.57}, "ground_state": {"method": "r²SCAN", "program": "dft", "energy_above_hull_meV_per_atom": 0, "magnetic_order": "none"}, "notes_on_the_results": {"notes": ["The bands have a gap of 2.57 eV, against a gap of 2.56 eV without spin–orbit coupling.", "Within 0.3 eV of their top, the valence bands have maxima at the zone-boundary point k = (0, 0.5, 1) (3 valleys) and at Γ (one valley, 0.16 eV lower). Here k is in the reciprocal axes of the conventional cell. Valleys with a barrier of under 15 meV between them count as one.", "The highest power factor is sought among the dopings of 10¹⁷ to 10²¹ per cm³ that give the coefficient the carriers' own sign, and leave the Fermi level within 0.5 eV of the gap. At 300, 600 and 900 K it is still rising at one of those limits."]}, "run_times": {"this_property": ["r²SCAN+SOC single point with band energies, 3 runs (10 atoms, 4×4×4 k-mesh): from 6 s (bands at 44 k-points) to 31 s (bands at 127 k-points) on 16 vCPUs, summing to 45 s.", "BoltzTraP2, band interpolation and Boltzmann transport (10 atoms, 11 bands, 153 irreducible k-points): 7 s on 4 vCPUs (AMD EPYC).", "BoltzTraP2, band interpolation and search for valleys (10 atoms, 11 bands, 153 irreducible k-points): 3 s on 4 vCPUs (AMD EPYC).", "Together these used 13 vCPU-minutes."]}}